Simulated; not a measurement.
{"formula": "CaAg2Ga6", "space_group": "Immm", "property": "electric field gradients and quadrupole couplings", "method": {"name": "r²SCAN", "program": "dft", "known_error": "In our tests on 74 crystals, 83 quadrupole couplings of various elements lay typically 10% from the measured ones, and within 25% four times in five, though small ones can be far off."}, "notes": ["The gradients are for atoms at rest. Vzz is the tensor's principal value of largest size. A coupling is the size of eQVzz/h, for the isotope's tabulated quadrupole moment Q (Stone, IAEA, INDC(NDS)-0833, 2021). A site's number counts its element's sites in the structure's order."], "caution": "Some of these results are doubtful; see the notes after them.", "structure": {"cell": {"a": 4.166, "b": 7.24, "c": 11.873}, "sites": [["Ca", "2a", 0, 0, 0], ["Ag", "4j", 0.5, 0, 0.384], ["Ga", "4h", 0, 0.1748, 0.5], ["Ga", "8l", 0, 0.3123, 0.3063]], "relaxed_in": "r²SCAN", "starting_structure": "a calculated one from the Alexandria database"}, "values": {"sites": {"Ca": {"Vzz_1e21_V_per_m2": -1.15, "asymmetry": 0.79, "isotope": "43Ca", "quadrupole_coupling_size_MHz": 1.14, "highest_NQR_line_MHz": 0.228}, "Ag": {"Vzz_1e21_V_per_m2": -3.7, "asymmetry": 1.0}, "Ga1": {"Vzz_1e21_V_per_m2": 5.87, "asymmetry": 0.15, "Vzz_axis": "along a", "isotope": "69Ga", "quadrupole_coupling_size_MHz": 24.3, "highest_NQR_line_MHz": 12.2}, "Ga2": {"Vzz_1e21_V_per_m2": -4.21, "asymmetry": 0.11, "Vzz_axis": "along c", "isotope": "69Ga", "quadrupole_coupling_size_MHz": 17.4, "highest_NQR_line_MHz": 8.73}}}, "ground_state": {"method": "r²SCAN", "program": "dft", "energy_above_hull_meV_per_atom": 101, "magnetic_order": "none"}, "notes_on_the_results": {"notes": ["By Löwdin's projections, Ga1's p orbital along the axis of Vzz holds 0.80 electrons, and the two across it 0.80 each on average; Ga2's p orbital along the axis of Vzz holds 0.81 electrons, and the two across it 0.71 each on average. These counts move charge from anions to cations, so they compare only between sites with like neighbours, and to about 0.03 electron. In our tests an imbalance of under 0.2 electron followed the gradient poorly.", "At Ca and Ag, a coarser mesh of k-points may change the gradient by up to a quarter, or by 0.04 × 10²¹ V/m² where it is small.", "Where the asymmetry is near 1, Vzz's sign and axis say little."]}, "run_times": {"this_property": ["r²SCAN single point with electric field gradients, 2 runs (9 atoms): 8 s (1,080 k-points) and 15 s (2,304 k-points) on 16 vCPUs (AMD EPYC).", "r²SCAN single point (9 atoms, 540 k-points): 65 s on 4 vCPUs (Intel Xeon).", "Together these used 10 vCPU-minutes."]}}